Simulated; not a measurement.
{"formula": "Ag2BiSbSe4", "space_group": "Imma", "property": "point defect", "of": {"defect": "Sn on Sb's site"}, "method": {"name": "r²SCAN supercell at one k-point, searched from several starting structures in PBEsol, corrected for its size, and set against HSE06's band edges", "program": "VASP 6.6.1, with our DFT code for the band edges and the permittivity, and pydefect 0.10.1 for the correction"}, "notes": ["Charges from +1 to −1 were calculated, in a supercell of 64 atoms whose images lie 11.6 Å apart. There, at one mean-value k-point, away from Γ, VASP relaxed eight defect structures with PBEsol, and then, with r²SCAN, the best at each charge that the defect held. A relaxation stops, often at its first step in the second functional, once it is predicted to gain under 4 meV more in the first or 8 meV in the second, and that gain is counted. One that runs out of steps may have up to 50 meV left. The size correction (after Kumagai and Oba) uses a static permittivity of 80 to over 200 by axis.", "Only the nearest neighbours are listed, so longer bonds may be left out.", "The remaining notes are on the crystal's structure and ground state.", "r²SCAN puts Cu's and Ag's filled d levels too high, so such a compound's gap is typically 0.6 to 1.1 eV too narrow, and can close."], "caution": "Some of these results are doubtful; see the notes after them.", "values": {"host_band_gap_eV": 0.66, "stable_charges": [0, -1], "transition_levels": [{"charges": "0/-1", "above_valence_band_eV": 0.0, "below_conduction_band_eV": 0.66, "kind": "shallow acceptor"}], "formation_energy_with_fermi_level_at_valence_band_top_eV": {"0": 0.41, "-1": 0.41}, "formation_energy_with_fermi_level_in_mid_gap_eV": 0.08, "growth_for_these_energies": {"favours_the_defect": "most", "chemical_potentials_from_elements_at_0_K_eV": {"Sn": -0.65, "Sb": -0.13}, "in_equilibrium_with": ["the phases into which the crystal would decompose, in its place", "elemental Ag", "solid AgBiSe₂ from the Materials Project", "solid AgSbSe₂ (structure by analogy)", "solid Bi₂Se₃ from the Materials Project", "solid Ag₈SnSe₆ from the Materials Project"]}}, "structure": {"cell": {"a": 8.181, "b": 8.224, "c": 11.604}, "sites": [["Ag", "4a", 0, 0, 0], ["Ag", "4c", 0.25, 0.25, 0.25], ["Bi", "4b", 0, 0, 0.5], ["Sb", "4d", 0.25, 0.25, 0.75], ["Se", "8h", 0, 0.0015, 0.246], ["Se", "8i", 0.2419, 0.25, 0.0007]], "relaxed_in": "r²SCAN", "starting_structure": "a calculated one from the Alexandria database"}, "ground_state": {"method": "r²SCAN", "program": "our DFT code", "energy_above_hull_meV_per_atom": 18, "magnetic_order": "none"}, "notes_on_the_results": {"notes": ["Aligned by the mean electrostatic potential, HSE06's valence-band top lies 0.22 eV below r²SCAN's, and its conduction-band bottom 0.07 eV above r²SCAN's, whose gap is 0.37 eV with the supercell's settings. These values leave out spin–orbit coupling, which narrows the ground state's gap by 0.08 eV. Unless it is said below, a deep level stays put while those edges move, so its depth changes by that edge's shift.", "The level (0/−1) is shallow: no deeper state of its hole was found by a search that began in PBEsol, and a hydrogen-like model with a calculated band mass of 0.31 free-electron masses binds it by under 0.01 eV.", "At a charge of −1, it has 6 Se at 3.01 Å, where Sb had 6 Se at 2.91 Å.", "These energies put the crystal 18 meV per atom above its competing phases of other formulas, which is within the functional's error, so it is taken as level with them, which narrows the chemical potentials' range or fixes them.", "With the Fermi level at the valence-band top, the formation energy is 0.48 eV at a charge of +1. By these runs that charge is never stable, and in a larger cell the defect may not keep it.", "With the Fermi level less than 0.25 eV below the conduction-band bottom its energy is below zero, so it would form until it had pushed the Fermi level back."], "on_the_method": {"known_error": "Twenty donors' levels were 0.15 eV from measured ones on average, but the seven deeper than 0.1 eV were 0.4 off and the worst 1.4; formation energies were 0.5 eV off for Schottky and Frenkel pairs, nearly all in halides, and a like calculation of neutral oxygen vacancies was 0.8 eV off."}}, "run_times": {"this_property": ["Our DFT code, HSE06 single point with band energies (16 atoms, 48 k-points, bands at 9 k-points): 6.2 min on 16 vCPUs (Intel Xeon).", "Our DFT code, HSE06 single point (16 atoms, 48 k-points): 3.6 min on 16 vCPUs (Intel Xeon).", "Our DFT code, r²SCAN single point with band energies (16 atoms, 48 k-points, bands at 4 k-points): 32 s on 4 vCPUs (Intel Xeon).", "Our DFT code, r²SCAN DFPT Γ-point phonons, permittivity and Born charges with their ground state (16 atoms, 72 k-points, 7×7×7 k-mesh for the density and further k-points of its own for the field's response): 9.0 min on 16 vCPUs (Intel Xeon).", "Our DFT code, r²SCAN DFPT Γ-point phonons with their ground state (16 atoms, 6×6×6 k-mesh): 6.0 min on 16 vCPUs (Intel Xeon).", "pydefect, finite-size charge corrections, 8 runs: 2 to 3 s each on 4 vCPUs (AMD EPYC), summing to 18 s.", "Its runs, timed or not, include those on the perfect crystal, and any on an element, but not those behind its hull of competing phases."]}}